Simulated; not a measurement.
{"formula": "LaBN2", "space_group": "R-3c", "property": "spin–orbit splittings at the band edges", "method": {"name": "r²SCAN with spin–orbit coupling", "program": "dft", "known_error": "In our tests on 11 semiconductors with no atom heavier than tellurium, r²SCAN's split-off energies were typically 5% under the measured ones (in Carrier and Wei, arXiv:cond-mat/0403409), while its gaps are usually too narrow, and its spin splittings have had only one test against measurement (Sakano et al., arXiv:1205.3005)."}, "notes": ["The bands, and so the gap, were made self-consistent with spin–orbit coupling, with no atom moved.", "The crystal has an inversion, which with time reversal keeps every level twofold, so no band's spins are split.", "The remaining notes are on the crystal's structure and ground state.", "The gap in r²SCAN is typically 20 to 30% too narrow, by our tests."], "caution": "The crystal's structure or ground state is in some doubt; see the notes after the results.", "values": {"r²SCAN_gap_without_the_coupling_eV": 2.43, "r²SCAN_gap_with_the_coupling_eV": 2.41, "valence_top_at": "Γ", "conduction_bottom_at": "Γ", "valence_split_off_energy_eV": 0.096, "valence_spin_splitting_meV": 0, "valence_spin_splitting_coefficient_α_eV_Å": 0, "conduction_spin_splitting_meV": 0, "conduction_spin_splitting_coefficient_α_eV_Å": 0}, "structure": {"cell": {"a": 12.264, "c": 7.205}, "sites": [["La", "18e", 0.4541, 0, 0.25], ["B", "18e", 0.1186, 0, 0.25], ["N", "18e", 0.2393, 0, 0.25], ["N", "18e", 0.8791, 0, 0.25]], "relaxed_in": "r²SCAN", "starting_structure": "a guess, made by putting other elements into another crystal's structure, and relaxing or resizing it with learned potentials"}, "ground_state": {"method": "r²SCAN", "program": "dft", "energy_above_hull_meV_per_atom": 16, "magnetic_order": "none"}, "notes_on_the_results": {"notes": ["Without the coupling, the valence edge at Γ has three levels within 179 meV. With it, the second pair of levels there lies 151 meV lower than the first, and the third 226 meV lower. That fits one threefold level which the crystal field has split, with a split-off energy of 96 meV, though the levels' orbitals weren't examined.", "Without the coupling, the conduction edge at Γ has three levels within 261 meV. With it, the second pair of levels there lies 35 meV higher than the first, and the third 279 meV higher. The closest fit to one threefold level has a split-off energy of 49 meV. That doesn't count as a value, since they may be unrelated f levels of La.", "The remaining notes are on the crystal's structure and ground state.", "The crystal lies 16 meV per atom above another structure of this formula, a measured one (COD 1510926) in space group P-1."]}, "run_times": {"this_property": ["r²SCAN+SOC single point with band energies (24 atoms, 32 k-points, with a search for the band edges over many further k-points): 22 s on 16 vCPUs (AMD EPYC)."]}}